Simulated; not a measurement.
{"formula": "Ag3SbTe3", "space_group": "R-3", "property": "lattice thermal conductivity", "of": {"temperature_K": 600}, "method": {"name": "the phonons' Boltzmann equation with three-phonon, four-phonon and isotope scattering, and wave-like tunnelling between branches, on forces from r²SCAN+rVV10", "program": "The DFT code, phono3py 4.13 and FourPhonon 1.3, with our own scripts for the force constants", "known_error": "In our tests near 300 K, some in PBEsol, crystals that were too anharmonic for this method or had imaginary modes came out at 0.3 to 4 times the measured value."}, "notes": ["The crystal is taken as perfectly ordered, and any mixing of its elements on one kind of site, as in a solid solution, would usually lower the conductivity, and greatly if their masses differ widely.", "Wavevectors q are in the reciprocal axes of the conventional cell.", "The values leave out spin–orbit coupling.", "The remaining notes are on the crystal's structure and ground state.", "r²SCAN+rVV10 puts Cu's and Ag's filled d levels too high, so such a compound's gap is typically 0.6 to 1.1 eV too narrow, and can close."], "caution": "Some of these results are doubtful; see the notes after them.", "values": {"conductivity_W_per_m_K": null}, "structure": {"cell": {"a": 7.657, "c": 22.46}, "sites": [["Ag", "18f", 0.0087, 0.3643, 0.3655], ["Sb", "6c", 0, 0, 0.1686], ["Te", "18f", 0.0008, 0.68, 0.4273]], "relaxed_in": "r²SCAN+rVV10", "starting_structure": "a calculated one from the Alexandria database"}, "ground_state": {"method": "r²SCAN+rVV10", "program": "dft", "energy_above_hull_meV_per_atom": 36, "magnetic_order": "none"}, "notes_on_the_results": {"notes": ["The conductivity isn't settled, since in displacements as large as thermal motion's at 600 K the cubic forces are 40.1% of the harmonic ones, and we trust force constants of the lattice at rest only up to 30%. The fitted force constants give no imaginary phonon.", "Its phonons' widths are on average 36.0% of their frequencies, counting none as over 100%, where we trust this perturbation theory only up to 8%. Without four-phonon scattering, whose calculated rates are unsure once they are so high, the mean width would be 23.9%. The solution itself came to 0.32 W/(m K), as a mean over directions. That and the figures below may be far off, and count as no values. In our tests, crystals that were too anharmonic mostly came out at 0.4 to 0.9 times their measured conductivities, but CuI at 4 times. The force constants were fitted to the forces in 100 randomly displaced supercells, with Born charges found by perturbation theory with r²SCAN.", "By direction, the solution came to 0.30 W/(m K) in the plane of a and b, and 0.37 along c.", "The heat capacity is 1.52 MJ/(m³ K). In displacements as large as classical thermal motion's, the cubic forces are 40% of the harmonic ones. The strongest bonds set that figure, which says little of a loosely held atom. Over all the modes, most of which carry little heat, the phonons' widths are on average 36.0% of their frequencies, and would be 23.9% without four-phonon scattering. Four-phonon collisions make 35% of the scattering of those that carry the heat.", "Half of the heat is carried by phonons below 22 cm⁻¹, and nine tenths below 100, in a spectrum that reaches 152. Half is carried by free paths of over 1.2 nm, in modes that hold 0.73% of the heat capacity. Half is carried by phonons that are faster than 1.1 km/s, and half by those that live longer than 1.1 ps. These medians follow whichever modes still carry the heat, so more scattering can raise them.", "By frequency, in steps of 20 cm⁻¹ from zero, the shares of the heat are 44, 26, 8, 7, 4 and 5%, with 5% above 120. By branch, counted from the lowest at each wavevector, the first 6 carry 23, 16, 26, 1, 2 and 3%, and the other 36 together 29%.", "These are the 8 modes with the largest shares of the heat on this mesh of 729 wavevectors, each with its number of equivalent wavevectors, its frequency, speed and lifetime, and their joint share: branch 3 at q = (1/9, 0, 0), ×6, 15 cm⁻¹, 2.6 km/s, 5.1 ps, 8.7%; branch 3 at q = (0, 0, 1/3), ×2, 15 cm⁻¹, 3.0 km/s, 8.7 ps, 6.5%; branch 1 at q = (1/9, 0, 0), ×6, 7 cm⁻¹, 1.1 km/s, 19 ps, 6.2%; branch 1 at q = (0, 1/9, 1/3), ×6, 11 cm⁻¹, 1.4 km/s, 6.3 ps, 2.7%; branch 3 at q = (1/9, 0, 1/3), ×6, 22 cm⁻¹, 2.7 km/s, 1.3 ps, 2.2%; branch 3 at q = (0, 1/9, 1/3), ×6, 22 cm⁻¹, 2.8 km/s, 1.3 ps, 2.1%; branch 2 at q = (1/9, 0, 0), ×6, 11 cm⁻¹, 1.8 km/s, 2.2 ps, 1.9%; branch 2 at q = (1/9, 0, 1/3), ×6, 12 cm⁻¹, 1.6 km/s, 3.1 ps, 1.8%. The modes nearest Γ also stand for the longer waves that the mesh misses, so their shares, and those of the lowest frequencies, depend on the mesh. The four-phonon rates are sampled at random, so the lifetime and share of a mode that is scattered mostly that way can be far off.", "It would be 11% higher without four-phonon scattering, the same with one isotope of each element, and the same by relaxation times, which treat every collision as resisting the flow. Tunnelling between modes gives 80% of it, or 0.26 W/(m K), which is left out of the shares of the heat above. Our own correction for the longest sound waves, which phono3py's mesh samples poorly, gives 3% of the conductivity. In grains of 100 nm, whose walls scatter every phonon, it is 0.32 W/(m K), or 100% as much. That includes 0.26 W/(m K) of tunnelling, which was calculated again with the walls' scattering added to the modes' widths. Of the heat in those grains, tunnelling aside, half is carried below 24 cm⁻¹ and nine tenths below 103, and the lowest three branches carry 63%. With tunnelling, the conductivity within such a grain is 0.30 W/(m K) along a, 0.30 along b and 0.36 along c. Tunnelling isn't calculated again for the mean values without four-phonon scattering and with one isotope of each element, but is held at 0.26 W/(m K).", "By the fitted force constants, the lowest optical mode at Γ is 37 cm⁻¹, moving the atoms mostly perpendicular to c, with 74% of its kinetic energy on Ag and 16% on Te; and the lowest mode of the waves that double the cell, at q = (1/2, 0, 1/2), is 20 cm⁻¹, moving the atoms mostly perpendicular to c, with 48% of its kinetic energy on Ag, 26% on Sb and 26% on Te. Under 40 cm⁻¹ the fit can be off by tens of cm⁻¹, and can hide a weak instability. A mode can be low because its atoms are heavy, so these shares needn't show which atom is held most loosely.", "At 600 K its phonons are strongly damped. Heat then also shifts their frequencies, which is left out, and can change the value by a third or more.", "A separate calculation of its harmonic spectrum, by frozen waves, found no imaginary mode at its own wavevectors."]}, "run_times": {"this_property": ["Drawing of randomly displaced supercells: 2 s on 4 vCPUs (AMD EPYC).", "r²SCAN+rVV10 single point, 50 runs: from 11 s (42 atoms, 6 k-points) to 71 s (70 atoms, 6 k-points) on 16 vCPUs, summing to 24 min.", "r²SCAN+rVV10 single point, 54 runs: from 24 s (42 atoms, 6 k-points) to 3.8 min (70 atoms, 6 k-points) on 4 vCPUs, summing to 67 min.", "r²SCAN DFPT permittivity and Born charges with their ground state (14 atoms, 4×4×4 k-mesh, 7×7×7 k-mesh for the density and further k-points of its own for the field's response): 17 s on one H100 GPU.", "phono3py and FourPhonon, phonon Boltzmann transport with three-phonon scattering and randomly sampled four-phonon processes, after a fit of force constants to given forces (14 atoms, 729 three-phonon q-points): 6.0 min on 16 vCPUs (Intel Xeon).", "Together these used 12 vCPU-hours and 17 s of an H100."]}}